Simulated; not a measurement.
{"formula": "ScMn6Sn6", "space_group": "P6/mmm", "property": "Bader charges", "method": {"name": "r²SCAN, with Bader's analysis of the density", "program": "our DFT code", "known_error": "In our tests on over 100 crystals, our DFT code's and VASP's mean charges of an element differed by 0.01 e in the median, and by about 0.3 e at most, in perchlorates, where our DFT code's match a calculation with all the electrons."}, "notes": ["Sites are numbered by element in the order of the structure's list, and are given only where an element's atoms differ by 0.05 e or more.", "A Bader charge is not an oxidation state: in a salt it's usually smaller, and in an alloy it also counts how the atoms share the space.", "Our own script averages the atoms' charges, and gives any maximum of the density on a bond between two like atoms of a non-metal or metalloid to those atoms.", "Electrons between the atoms, as in an electride, count as an atom's unless the density has a maximum there.", "The values leave out spin–orbit coupling.", "The remaining notes are on the crystal's structure and ground state.", "r²SCAN can give a metal moments that are too large, or that the real one lacks, and can choose the wrong order.", "r²SCAN's large moments on Mn made several metals' volumes over 5% too large in our tests."], "caution": "The crystal's structure or ground state is in some doubt; see the notes after the results.", "values": {"mean_charges_e": {"Sc": 1.49, "Mn": 0.25, "Sn": -0.5}, "charges_of_unlike_sites_e": {"Sn1": -0.79, "Sn2": -0.22, "Sn3": -0.47}, "mean_basin_volumes_Å3": {"Sc": 12.9, "Mn": 14.0, "Sn": 24.4}}, "structure": {"cell": {"a": 5.57, "c": 9.061}, "sites": [["Sc", "1a", 0, 0, 0], ["Mn", "6i", 0.5, 0, 0.2466], ["Sn", "2c", "1/3", "2/3", 0], ["Sn", "2d", "1/3", "2/3", 0.5], ["Sn", "2e", 0, 0, 0.3324]], "relaxed_in": "r²SCAN", "starting_structure": "a calculated one from the Materials Project"}, "ground_state": {"method": "r²SCAN", "program": "our DFT code", "energy_above_hull_meV_per_atom": 3, "magnetic_order": "antiferromagnetic", "kind_of_order_is_decided_in_this_method": false}, "notes_on_the_results": {"notes": ["The remaining notes are on the crystal's structure and ground state.", "The magnetic order is undecided, since the lowest states are too close to rank with confidence.", "In its magnetic order, a distortion strains the crystal by up to 0.7% and shifts atoms by up to 0.03 Å, which is averaged out in the structure that is given."]}, "run_times": {"this_property": ["Our DFT code, r²SCAN single point with Bader charges (26 atoms, 300 k-points, spin-polarised): 3.7 min on 16 vCPUs (AMD EPYC)."]}}